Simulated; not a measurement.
{"series": "Ions by the loss of Br from AsFₙBr, in the gas", "what_changes": "the number of F ligands, n", "about": "These values are gathered from the members' own records, and the series may have further members that aren't given here. A pair of members is compared in the methods that have both. The methods disagree on it if two put it in opposite orders, each by more than any stated margin, and it's otherwise too close to tell if one is within that margin. Signs are counted likewise. A percentage is null where the mean size is within the margin. Agreement between methods doesn't show that they're right.", "quantities": [{"quantity": "the threshold at 0 K of dissociative attachment, with the electron on what is lost, in eV", "methods_and_checks": ["A threshold is the least energy that an electron has to bring for the parts at rest, with no barrier or resonance calculated, and a negative one means that the step gives out energy. Single points in PySCF, in a triple-zeta basis with diffuse functions (quadruple zeta for CCSD(T)), on ωB97X-D3(BJ) structures, with a shared spin–orbit shift and, unless the value is vertical, zero-point energy. A member may never have been made. Each ion has the lowest form that any start reached. Other isomers weren't searched for, and may lie lower. Thresholds of attachment aren't checked against measurements."], "members": [{"member": "e⁻ + AsBr → As + Br⁻", "ωB97M-V": -0.66, "PBE0-D3(BJ)": -0.52, "r²SCAN-D4": -0.51, "B2GP-PLYP-D3(BJ)": -0.64, "CCSD(T)": -0.81}, {"member": "e⁻ + AsFBr → AsF + Br⁻", "ωB97M-V": -0.56, "PBE0-D3(BJ)": -0.45, "r²SCAN-D4": -0.45, "B2GP-PLYP-D3(BJ)": -0.54, "CCSD(T)": -0.63}, {"member": "e⁻ + AsF2Br → AsF2 + Br⁻", "ωB97M-V": -0.46, "PBE0-D3(BJ)": -0.37, "r²SCAN-D4": -0.37, "B2GP-PLYP-D3(BJ)": -0.42, "CCSD(T)": -0.44}], "agreement": {"margin": 0.05, "all methods": {"on_each_member's_sign": {"agree": 3, "disagree": 0}, "on_each_pair's_order": {"agree": 3, "disagree": 0}}, "PBE0-D3(BJ) against ωB97M-V": {"on_each_member's_sign": {"agree": 3, "disagree": 0}, "on_each_pair's_order": {"agree": 3, "disagree": 0}, "mean_difference": 0.113, "mean_absolute_difference_as_percent_of_the_mean_size": 20.2, "mean_absolute_difference_in_changes_between_members_as_percent_of_their_mean_size": 25.0}, "r²SCAN-D4 against ωB97M-V": {"on_each_member's_sign": {"agree": 3, "disagree": 0}, "on_each_pair's_order": {"agree": 3, "disagree": 0}, "mean_difference": 0.117, "mean_absolute_difference_as_percent_of_the_mean_size": 20.8, "mean_absolute_difference_in_changes_between_members_as_percent_of_their_mean_size": 30.0}, "B2GP-PLYP-D3(BJ) against ωB97M-V": {"on_each_member's_sign": {"agree": 3, "disagree": 0}, "on_each_pair's_order": {"agree": 3, "disagree": 0}, "mean_difference": 0.0267, "mean_absolute_difference_as_percent_of_the_mean_size": 4.8, "mean_absolute_difference_in_changes_between_members_as_percent_of_their_mean_size": 10.0}, "CCSD(T) against ωB97M-V": {"on_each_member's_sign": {"agree": 3, "disagree": 0}, "on_each_pair's_order": {"agree": 3, "disagree": 0}, "mean_difference": -0.0667, "mean_absolute_difference_as_percent_of_the_mean_size": 14.3, "mean_absolute_difference_in_changes_between_members_as_percent_of_their_mean_size": 85.0}}}, {"quantity": "the threshold at 0 K of dissociative ionisation, in eV", "methods_and_checks": ["A threshold is the least energy that an electron has to bring for the parts at rest, with no barrier or resonance calculated, and a negative one means that the step gives out energy. Single points in PySCF, in a triple-zeta basis with diffuse functions (quadruple zeta for CCSD(T)), on ωB97X-D3(BJ) structures, with a shared spin–orbit shift and, unless the value is vertical, zero-point energy. A member may never have been made. Each ion has the lowest form that any start reached. Other isomers weren't searched for, and may lie lower. The check that follows covers only the members that are marked as within it. On 16 measured thresholds of dissociative ionisation (of halomethanes, three hydrides and three carbonyls), ωB97M-V is off by a mean of 0.25 eV (2.1%), which passes the limit of 3% that was set beforehand, as do its trends."], "members": [{"member": "e⁻ + AsBr → As⁺ + Br + 2 e⁻", "note": "One determinant may give only part of the spin–orbit lowering of the free As⁺, so thresholds that produce it may be too high.", "ωB97M-V": 12.18, "PBE0-D3(BJ)": 12.56, "r²SCAN-D4": 12.78, "B2GP-PLYP-D3(BJ)": 12.27, "CCSD(T)": 12.25}, {"member": "e⁻ + AsFBr → AsF⁺ + Br + 2 e⁻", "ωB97M-V": 11.9, "PBE0-D3(BJ)": 12.21, "r²SCAN-D4": 12.34, "B2GP-PLYP-D3(BJ)": 11.98, "CCSD(T)": 11.96}, {"member": "e⁻ + AsF2Br → AsF2⁺ + Br + 2 e⁻", "ωB97M-V": 11.79, "PBE0-D3(BJ)": 12.04, "r²SCAN-D4": 12.11, "B2GP-PLYP-D3(BJ)": 11.87, "CCSD(T)": 11.84}], "agreement": {"margin": 0.05, "all methods": {"on_each_member's_sign": {"agree": 3, "disagree": 0}, "on_each_pair's_order": {"agree": 3, "disagree": 0}}, "PBE0-D3(BJ) against ωB97M-V": {"on_each_member's_sign": {"agree": 3, "disagree": 0}, "on_each_pair's_order": {"agree": 3, "disagree": 0}, "mean_difference": 0.313, "mean_absolute_difference_as_percent_of_the_mean_size": 2.6, "mean_absolute_difference_in_changes_between_members_as_percent_of_their_mean_size": 33.3}, "r²SCAN-D4 against ωB97M-V": {"on_each_member's_sign": {"agree": 3, "disagree": 0}, "on_each_pair's_order": {"agree": 3, "disagree": 0}, "mean_difference": 0.453, "mean_absolute_difference_as_percent_of_the_mean_size": 3.8, "mean_absolute_difference_in_changes_between_members_as_percent_of_their_mean_size": 71.8}, "B2GP-PLYP-D3(BJ) against ωB97M-V": {"on_each_member's_sign": {"agree": 3, "disagree": 0}, "on_each_pair's_order": {"agree": 3, "disagree": 0}, "mean_difference": 0.0833, "mean_absolute_difference_as_percent_of_the_mean_size": 0.7, "mean_absolute_difference_in_changes_between_members_as_percent_of_their_mean_size": 2.6}, "CCSD(T) against ωB97M-V": {"on_each_member's_sign": {"agree": 3, "disagree": 0}, "on_each_pair's_order": {"agree": 3, "disagree": 0}, "mean_difference": 0.06, "mean_absolute_difference_as_percent_of_the_mean_size": 0.5, "mean_absolute_difference_in_changes_between_members_as_percent_of_their_mean_size": 5.1}}}, {"quantity": "the threshold at 0 K of dissociative attachment, with the electron on what remains, in eV", "methods_and_checks": ["A threshold is the least energy that an electron has to bring for the parts at rest, with no barrier or resonance calculated, and a negative one means that the step gives out energy. Single points in PySCF, in a triple-zeta basis with diffuse functions (quadruple zeta for CCSD(T)), on ωB97X-D3(BJ) structures, with a shared spin–orbit shift and, unless the value is vertical, zero-point energy. A member may never have been made. Each ion has the lowest form that any start reached. Other isomers weren't searched for, and may lie lower. Thresholds of attachment aren't checked against measurements."], "members": [{"member": "e⁻ + AsBr → As⁻ + Br", "ωB97M-V": 1.77, "PBE0-D3(BJ)": 1.95, "r²SCAN-D4": 1.96, "B2GP-PLYP-D3(BJ)": 1.88, "CCSD(T)": 1.74}, {"member": "e⁻ + AsFBr → AsF⁻ + Br", "ωB97M-V": 1.64, "PBE0-D3(BJ)": 1.84, "r²SCAN-D4": 1.9, "B2GP-PLYP-D3(BJ)": 1.75, "CCSD(T)": 1.65}, {"member": "e⁻ + AsF2Br → AsF2⁻ + Br", "ωB97M-V": 1.62, "PBE0-D3(BJ)": 1.82, "r²SCAN-D4": 1.93, "B2GP-PLYP-D3(BJ)": 1.73, "CCSD(T)": 1.68}], "agreement": {"margin": 0.05, "all methods": {"on_each_member's_sign": {"agree": 3, "disagree": 0}, "on_each_pair's_order": {"agree": 1, "disagree": 0, "too_close_to_tell": 2}}, "PBE0-D3(BJ) against ωB97M-V": {"on_each_member's_sign": {"agree": 3, "disagree": 0}, "on_each_pair's_order": {"agree": 2, "disagree": 0, "too_close_to_tell": 1}, "mean_difference": 0.193, "mean_absolute_difference_as_percent_of_the_mean_size": 11.5, "mean_absolute_difference_in_changes_between_members_as_percent_of_their_mean_size": 13.3}, "r²SCAN-D4 against ωB97M-V": {"on_each_member's_sign": {"agree": 3, "disagree": 0}, "on_each_pair's_order": {"agree": 1, "disagree": 0, "too_close_to_tell": 2}, "mean_difference": 0.253, "mean_absolute_difference_as_percent_of_the_mean_size": 15.1, "mean_absolute_difference_in_changes_between_members_as_percent_of_their_mean_size": 80.0}, "B2GP-PLYP-D3(BJ) against ωB97M-V": {"on_each_member's_sign": {"agree": 3, "disagree": 0}, "on_each_pair's_order": {"agree": 2, "disagree": 0, "too_close_to_tell": 1}, "mean_difference": 0.11, "mean_absolute_difference_as_percent_of_the_mean_size": 6.6, "mean_absolute_difference_in_changes_between_members_as_percent_of_their_mean_size": 0.0}, "CCSD(T) against ωB97M-V": {"on_each_member's_sign": {"agree": 3, "disagree": 0}, "on_each_pair's_order": {"agree": 2, "disagree": 0, "too_close_to_tell": 1}, "mean_difference": 0.0133, "mean_absolute_difference_as_percent_of_the_mean_size": 2.0, "mean_absolute_difference_in_changes_between_members_as_percent_of_their_mean_size": 60.0}}}]}